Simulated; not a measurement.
{"formula": "Co7Ni3", "space_group": "Amm2", "property": "surface energy and work function", "of": {"face": "(1 1 5)", "terminations": ["Co7Ni3, with Co7Ni3 at 2.02 Å beneath it as cut", "Co7Ni3, with Co7Ni3 at 2.02 Å beneath it as cut"]}, "method": {"name": "r²SCAN on a slab", "program": "dft", "known_error": "In our r²SCAN tests on four faces of Fe and Ni, work functions were 0.25 to 1.0 eV too low, and Fe's mean surface energy matched measurement; other magnets' are untested."}, "notes": ["The slab was started in the crystal's magnetic order, and no other was tried at the face.", "The surface stress is rough: in our test on one face of a metal, it went from 0.8 to 1.9 N/m with the mesh and the thickness.", "The moments are sizes, for each element's outermost atoms, however deep those lie. Each is within a sphere whose radius is about 0.4 of its atom's shortest bond, so a change in that bond at the face changes the value by that alone.", "The slab's two sides end in the same planes, but their atoms may lie differently, so its energy and stress are their means, and any pair of numbers has one for each.", "The slab is bare and stoichiometric. A learned potential (PET-OMat) chose its cut and starting positions, from which r²SCAN relaxed it, with its middle held. A reconstruction may have been missed, and no other thickness was tried.", "The remaining notes are on the crystal's structure and ground state.", "r²SCAN puts the magnetic metals Cr, Fe and Co too low in energy beside many of their compounds, so one that has been made can seem unstable, most of all where that element is among its competing phases.", "r²SCAN can give a metal moments that are too large, or that the real one lacks, and can choose the wrong order."], "structure": {"cell": {"a": 3.536, "b": 3.542, "c": 17.067}, "sites": [["Co", "2a", 0, 0, 0], ["Co", "2a", 0, 0, 0.2009], ["Co", "2a", 0, 0, 0.4008], ["Co", "2a", 0, 0, 0.6006], ["Co", "2b", 0.5, 0, 0.0999], ["Co", "2b", 0.5, 0, 0.3013], ["Co", "2b", 0.5, 0, 0.7013], ["Ni", "2a", 0, 0, 0.8019], ["Ni", "2b", 0.5, 0, 0.4995], ["Ni", "2b", 0.5, 0, 0.9006]], "relaxed_in": "r²SCAN", "starting_structure": "a calculated one from the Alexandria database", "slab": {"atoms": 60, "thickness_A": 12.1, "surface_cell": {"a": 5.0, "b": 10.66, "gamma": 96.8}}}, "values": {"mean_surface_energy_J_per_m2": 2.29, "work_function_eV": [5.0, 5.0], "mean_tensile_surface_stress_averaged_over_directions_N_per_m": 2.3, "outer_atoms_move_out_from_slab_middle_A": [{"Co": -0.06, "Ni": -0.01}, {"Co": -0.06, "Ni": -0.01}], "moment_within_spheres_of_topmost_atoms_μB": [{"Co": 2.02, "Ni": 0.81}, {"Co": 2.02, "Ni": 0.81}], "their_moment_within_spheres_in_the_crystal_μB": [{"Co": 1.98, "Ni": 0.75}, {"Co": 1.98, "Ni": 0.75}]}, "ground_state": {"method": "r²SCAN", "program": "dft", "energy_above_hull_meV_per_atom": 22, "magnetic_order": "ferromagnetic"}, "notes_on_the_results": {"notes": ["The cut breaks 26.4 Co–Co (2.45 to 2.50 Å), 26.4 Co–Ni (2.44 to 2.50 Å) and 3.8 Ni–Ni (2.44 to 2.45 Å) bonds per nm², for the two new faces together."]}, "run_times": {"this_property": ["The learned potential PET-OMat, first guess at the structure, which DFT may not use (10 atoms): 12 s on 4 vCPUs (Intel Xeon).", "The learned potential PET-OMat, screening and relaxations of candidate slabs, 3 runs (at most 96 atoms): from 26 s (1 face) to 2.5 min (14 faces) on 16 vCPUs (AMD EPYC), summing to 3.5 min.", "r²SCAN relaxation in a fixed cell, 3 runs (spin-polarised, cell with vacuum): from 1.9 min (20 atoms, 121 k-points, 5 steps) to 18 min (30 atoms, 55 k-points, 4 steps) on 16 vCPUs (Intel Xeon), summing to 27 min.", "r²SCAN single point, 6 runs (spin-polarised): from 1.9 min (10 atoms, 2,048 k-points) to 11 min (60 atoms, 66 k-points, cell with vacuum) on 16 vCPUs (Intel Xeon), summing to 27 min.", "Together these used 15 vCPU-hours.", "These runs were for 3 cuts of its faces together."]}}